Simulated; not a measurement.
{"formula": "Y2CuAl", "space_group": "Fm-3m", "property": "Bader charges", "method": {"name": "r²SCAN, with Bader's analysis of the density", "program": "our DFT code", "known_error": "In our tests on over 100 crystals, our DFT code's and VASP's mean charges of an element differed by 0.01 e in the median, and by about 0.3 e at most, in perchlorates, where our DFT code's match a calculation with all the electrons."}, "notes": ["A Bader charge is not an oxidation state: in a salt it's usually smaller, and in an alloy it also counts how the atoms share the space.", "Our own script averages the atoms' charges, and gives any maximum of the density on a bond between two like atoms of a non-metal or metalloid to those atoms.", "Electrons between the atoms, as in an electride, count as an atom's unless the density has a maximum there."], "caution": "The crystal's structure or ground state is in some doubt; see the notes after the results.", "values": {"mean_charges_e": {"Y": 1.48, "Cu": -1.25, "Al": -1.72}, "mean_basin_volumes_Å3": {"Y": 17.3, "Cu": 24.8, "Al": 31.3}}, "structure": {"cell": {"a": 7.132}, "sites": [["Y", "8c", 0.25, 0.25, 0.25], ["Cu", "4a", 0, 0, 0], ["Al", "4b", 0.5, 0.5, 0.5]], "relaxed_in": "r²SCAN", "starting_structure": "a calculated one from the Alexandria database"}, "ground_state": {"method": "r²SCAN", "program": "our DFT code", "energy_above_hull_meV_per_atom": 60, "magnetic_order": "none"}, "notes_on_the_results": {"notes": ["The remaining notes are on the crystal's structure and ground state.", "Another structure of this formula, one from Alexandria in space group P4/mmm, lies 24 meV per atom below the crystal."]}, "run_times": {"this_property": ["Our DFT code, r²SCAN single point with Bader charges (4 atoms, 13×13×13 k-mesh): 20 s on 4 vCPUs (Intel Xeon)."]}}